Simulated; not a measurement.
{"formula": "AgMg2GaS4", "space_group": "I-42m", "property": "point defect", "of": {"defect": "Ag vacancy"}, "method": {"name": "r²SCAN supercell at one k-point, searched from several starting structures in PBEsol, corrected for its size, and set against HSE06's band edges", "program": "VASP 6.6.1, with our DFT code for the band edges and the permittivity, and pydefect 0.10.1 for the correction", "known_error": "This sort of defect wasn't checked systematically, but donors' levels deeper than 0.1 eV were 0.4 eV from measured ones on average, and anion vacancies' 0.6 eV, and localised holes were up to 0.8 eV too deep; formation energies were 0.5 eV off for Schottky and Frenkel pairs, nearly all in halides, and a like calculation of neutral oxygen vacancies was 0.8 eV off."}, "notes": ["Charges from +1 to −1 were calculated, in a supercell of 48 atoms whose images lie 10.5 Å apart. There, at one mean-value k-point, away from Γ, VASP relaxed eight defect structures with PBEsol, and then, with r²SCAN, the best at each charge that the defect held. A relaxation stops, often at its first step in the second functional, once it is predicted to gain under 4 meV more in the first or 8 meV in the second, and that gain is counted. One that runs out of steps may have up to 50 meV left. The size correction (after Kumagai and Oba) uses a static permittivity of 7.3.", "The remaining notes are on the crystal's structure and ground state.", "r²SCAN puts Cu's and Ag's filled d levels too high, so such a compound's gap is typically 0.6 to 1.1 eV too narrow, and can close."], "caution": "Some of these results are doubtful; see the notes after them.", "values": {"host_band_gap_eV": 3.27, "stable_charges": [0, -1], "further_charges_may_be_stable": true, "transition_levels": [{"charges": "0/-1", "above_valence_band_eV": 0.57, "below_conduction_band_eV": 2.7}], "formation_energy_with_fermi_level_at_valence_band_top_eV": {"+1": 1.56, "0": 1.43, "-1": 2.0}, "formation_energy_with_fermi_level_in_mid_gap_eV": 0.37, "growth_for_these_energies": {"favours_the_defect": "most", "chemical_potentials_from_elements_at_0_K_eV": {"Ag": -0.42}, "in_equilibrium_with": ["the phases into which the crystal would decompose, in its place", "elemental S", "solid MgS from the Materials Project", "solid AgGaS₂ from the Materials Project", "solid MgGa₂S₄ from the Materials Project"]}, "opposite_growth": {"chemical_potentials_from_elements_at_0_K_eV": {"Ag": 0.0}, "in_equilibrium_with": ["the phases into which the crystal would decompose, in its place", "elemental Ag"], "adds_to_formation_energy_eV": 0.42}, "unpaired_electrons": {"0": 1, "-1": 0}, "capture_of_a_carrier": {"charge_before": 0, "captures": "electron", "zero_phonon_line_eV": 2.7, "relaxation_energy_eV": 0.52, "mean_phonon_energy_meV": 28, "huang_rhys_factor": 18.3, "classical_barrier_to_nonradiative_capture_eV": 2.31, "emission_peak_if_radiative_eV": 2.18, "emission_width_at_300_K_eV": 0.4}}, "structure": {"cell": {"a": 5.737, "c": 10.749}, "sites": [["Ag", "2a", 0, 0, 0], ["Mg", "4d", 0, 0.5, 0.25], ["Ga", "2b", 0, 0, 0.5], ["S", "8i", 0.2285, 0.2285, 0.3763]], "relaxed_in": "r²SCAN", "starting_structure": "a calculated one from the Alexandria database"}, "ground_state": {"method": "r²SCAN", "program": "our DFT code", "energy_above_hull_meV_per_atom": 12, "magnetic_order": "none"}, "notes_on_the_results": {"notes": ["Aligned by the mean electrostatic potential, HSE06's valence-band top lies 0.54 eV below r²SCAN's, and its conduction-band bottom 0.13 eV above r²SCAN's, whose gap is 2.60 eV with the supercell's settings. Unless it is said below, a deep level stays put while those edges move, so its depth changes by that edge's shift.", "At the level (0/−1) the hole is localised on a single S (one with 1 Ga and 2 Mg neighbours), though it is at the point of spreading. Its energy is taken from the orbital that it empties, in the distorted cell with that orbital filled, since r²SCAN would spread it out, and moves with the valence-band top from r²SCAN to HSE06. It isn't known whether the defect can turn positive, since no starting structure put a second hole into the first one's distortion.", "At a charge of −1, its 4 nearest S (at first 2.57 Å away) move about 0.05 Å inwards. At a charge of 0 the defect has the localised hole. 59% of its orbital is on one S, with 19% on another S and 10% on one Ag, up to 5.7 Å away. The first S's bond to Ga, of 2.24 Å, lengthens by 0.06 Å, and its 2 bonds to Mg, of 2.42 Å, lengthen by between 0.12 and 0.16 Å. The S moves 0.40 Å relative to those neighbours.", "At a charge of +1 it or the atoms near it can rearrange, but the best such structure that was found misses being stable by 0.13 eV where it comes nearest: one S atom nearby moves 1.1 Å, and then has 1 S at 2.11 Å, 1 Ga at 2.39 Å and 1 Mg at 2.56 Å, while one other S atom moves 1.0 Å.", "These energies put the crystal 12 meV per atom above its competing phases of other formulas, which is within the functional's error, so it is taken as level with them, which narrows the chemical potentials' range or fixes them.", "At a charge of 0 the defect can capture an electron from the conduction-band bottom, which frees 2.70 eV. The atoms then move, and give 0.52 eV to phonons, so the emission peaks at 2.18 eV. Of that relaxation, 0.14 eV is the correction for the cell's size, mostly for the ions' polarisation beyond it. The motion and its forces are only those within the cell. By the forces that set off that motion, the phonons' mean energy is 28 meV, and so the Huang–Rhys factor is 18. That makes the band 0.28 eV wide at half its height in the cold, and 0.40 eV at 300 K. The two states' parabolas cross 2.3 eV up, which is the classical barrier to capture without light. Any error in HSE06's gap passes into these energies. For the capture's relaxation, the trapped hole's structure was relaxed again, with a looser limit on the hole's spread, until its atoms came to rest. It then has 72% of its orbital on its two leading atoms, and is bound 0.02 eV more deeply. Its level and structure as given here, and the energy that is freed, are from before that last step. Stiff modes rule the phonons' mean energy, so the Huang–Rhys factor is a lower bound. In our tests in GaN, this method's emission peaks were 0.15 to 0.9 eV too low.", "With the Fermi level at the valence-band top, Mg on Ag's site and a distant vacancy of Mg together may cost less, so there this vacancy may turn into such a pair. By this method a hole also traps itself in the perfect crystal, by perhaps 0.17 eV, so no more than the rest of its depth binds it to the defect.", "With the Fermi level less than 1.27 eV below the conduction-band bottom its energy is below zero, so it would form until it had pushed the Fermi level back.", "Only the nearest neighbours are listed, so longer bonds may be left out. HSE06 often makes so wide a gap too narrow, by a few tenths of an eV or, in the widest, by over 2 eV, so levels may lie further from one edge or both than is given, and one just inside the true gap may be missed. The edges' error also passes into the formation energies of charged states, and of those with a shallow or localised carrier."]}, "run_times": {"this_property": ["Our DFT code, r²SCAN single point (8 atoms, 75 k-points): 8 s on 4 vCPUs (Intel Xeon Platinum 8488C).", "Our DFT code, HSE06 single point with band energies (8 atoms, 75 k-points, bands at 1 k-point): 30 s on 16 vCPUs (AMD EPYC).", "Our DFT code, r²SCAN single point with band energies (8 atoms, 5×5×5 k-mesh, bands at 4 k-points): 5 s on 4 vCPUs (Intel Xeon 6975P-C).", "Our DFT code, r²SCAN DFPT Γ-point phonons, permittivity and Born charges with their ground state (8 atoms, 5×5×5 k-mesh, further k-points of its own for the field's response): 43 s on 4 vCPUs (AMD EPYC 9R45).", "pydefect, finite-size charge corrections, 12 runs: 2 to 4 s each on 4 vCPUs, summing to 31 s.", "Its runs, timed or not, include those on the perfect crystal, and any on an element, but not those behind its hull of competing phases."]}}